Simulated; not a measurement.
{"formula": "CeAg2I8", "space_group": "C2/m", "property": "one free layer's structure and bands, and the energy to peel it off the crystal", "method": {"name": "r²SCAN+rVV10, with HSE06 for the gap that is marked so", "program": "dft", "known_error": "In our tests its exfoliation energies lay within the wide scatter of measurements for three crystals and 35% under the one measurement for a fourth, the gaps of 11 monolayers were on average a fifth narrower than tunnelling spectra give on a substrate (which itself narrows them), and the ionisation energies of three dichalcogenides were within 0.15 eV of the usual values on a substrate, so that with the narrow gaps their affinities came out 0.4 to 0.6 eV too large, while wide-gap BN's ionisation energy was 1.5 eV too small. Those tests were all without HSE06."}, "notes": ["Here k is in the reciprocal vectors of the layer's cell.", "The layer's other figures leave out spin–orbit coupling.", "The shortest contact between the crystal's layers is I–I.", "The layer was relaxed with about 14 Å of vacuum between its images, keeping its symmetry, and wasn't tested for distortions or unstable vibrations. Its cell is converged to about 0.3% by its stress, with any steps made between relaxations in fixed cells.", "The space group and the ground state are the bulk crystal's, as are the sizes of the errors in the later notes, though their warnings about the method hold for the layer too.", "The remaining notes are on the crystal's structure and ground state.", "r²SCAN leaves the 4f electron of trivalent Ce at the Fermi level, which can make an insulator a metal. A partly filled 4f shell has several states in r²SCAN, and a calculation can end in one that is up to 0.1 eV per atom above the lowest.", "With spin–orbit coupling a gap in r²SCAN+rVV10 is usually too narrow, so it needn't be nearer the real one than the gap without."], "caution": "Some of these results are doubtful; see the notes after them.", "structure": {"free_layer": {"layer_group_in_its_standard_setting": "p112/m", "cell": {"a": 7.176, "b": 11.581, "gamma": 107.69}, "columns": ["element", "x", "y", "height_Å"], "atoms": [["Ag", 0.3884, 0.8629, 0.0], ["Ag", 0.6116, 0.1371, 0.0], ["Ce", 0.0, 0.0, 0.0], ["I", 0.2029, 0.911, -2.252], ["I", 0.7971, 0.089, -2.252], ["I", 0.1886, 0.5748, 0.0], ["I", 0.3177, 0.2462, 0.0], ["I", 0.6823, 0.7539, 0.0], ["I", 0.8114, 0.4252, 0.0], ["I", 0.2029, 0.911, 2.252], ["I", 0.7971, 0.089, 2.252]], "relaxed_in": "r²SCAN+rVV10"}, "bulk_crystal": {"cell": {"a": 11.678, "b": 11.592, "c": 7.088, "beta": 107.32}, "sites": [["Ag", "4i", 0.1355, 0, 0.6069], ["Ce", "2a", 0, 0, 0], ["I", "4i", 0.2468, 0, 0.314], ["I", "4i", 0.4187, 0, 0.8153], ["I", "8j", 0.0883, 0.1942, 0.7951]], "relaxed_in": "r²SCAN+rVV10", "starting_structure": "a calculated one from the Alexandria database"}}, "values": {"exfoliation_energy_meV_per_Å2": 10.9, "exfoliation_energy_meV_per_atom": 79, "layer_band_gap_eV": 0.69, "layer_gap_is_direct": null, "layer_least_direct_gap_eV": 0.7, "layer_least_direct_gap_at": "k = (0, 0.5)", "layer_band_gap_hse06_eV": 1.54, "layer_band_gap_with_spin_orbit_eV": 0.53, "layer_ionisation_energy_eV": 6.41, "layer_electron_affinity_eV": 5.72, "layer_magnetic_order": "none", "layer_thickness_between_outermost_nuclei_Å": 4.5, "layer_strain_when_freed_percent": {"least": -1.0, "greatest": 1.2}, "layer_spacing_in_the_crystal_Å": 5.8, "shortest_contact_between_layers_Å": 4.08}, "ground_state": {"method": "r²SCAN+rVV10", "program": "dft", "energy_above_hull_meV_per_atom": 59, "magnetic_order": "none"}, "notes_on_the_results": {"notes": ["The layer's gap comes out indirect, with its valence top at k = (0, 0.5) and its conduction bottom at k = (0.5, 0), but by under 0.1 eV, too little for the method to settle.", "In HSE06, by the DFT code, at the same positions and without spin–orbit coupling, the layer's gap is 1.54 eV, indirect by 0.15 eV. The crystal's gap in HSE06 is 1.45 eV.", "In the DFT code's r²SCAN+rVV10, the layer's gap is 0.53 eV with spin–orbit coupling and 0.69 eV without.", "The remaining notes are on the crystal's structure and ground state.", "The crystal's relaxation moved far from the starting structure.", "At its size, the gap in r²SCAN+rVV10 is typically 20 to 40% too narrow, by our tests, and can be under half the real one.", "Its Ce comes out tetravalent, with no moment, which is doubtful in a compound without N, O, F or Cl: in our tests Ce was trivalent in all 30 such compounds that had a gap and a measured structure, though most of their formulas ask for that. So the real crystal, if it exists, may have moments on Ce, and then a narrower gap or none, whatever the method's usual error."]}, "run_times": {"this_property": ["r²SCAN+rVV10 single point, 6 runs (11 atoms, 105 k-points): 16 to 28 s each on 16 vCPUs (Intel Xeon), summing to 2.2 min.", "r²SCAN+rVV10 single point, 3 runs (11 atoms, cell with vacuum): from 53 s (15 k-points) to 60 s (10 k-points) on 4 vCPUs (Intel Xeon), summing to 2.8 min.", "r²SCAN+rVV10 relaxation in a fixed cell, 6 runs (11 atoms, 15 k-points, cell with vacuum): from 19 s (4 steps) to 35 s (6 steps) on 16 vCPUs (Intel Xeon), summing to 2.6 min.", "r²SCAN+rVV10 single point with band energies, 6 runs (11 atoms, 15 k-points, cell with vacuum): from 61 s (bands at 76 k-points) to 98 s (bands at 70 k-points) on 16 vCPUs (Intel Xeon), summing to 7.5 min.", "HSE06 single point with band energies, 2 runs (11 atoms, bands at 2 k-points): 4.0 min (6 k-points, cell with vacuum) and 4.7 min (45 k-points) on 32 vCPUs (Intel Xeon).", "r²SCAN+rVV10+SOC single point with band energies, 2 runs (11 atoms, 10 k-points, cell with vacuum): 42 s (bands at 13 k-points) and 46 s (with a search for the band edges over many further k-points) on 16 vCPUs (Intel Xeon).", "Together these used 8.5 vCPU-hours."]}}